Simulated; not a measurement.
{"material": "amorphous Al₀.₇Si₀.₃O₀.₆₆N₀.₆₆ on GaN", "family": "amorphous insulators on GaN and silicon carbide", "design": {"channel": "GaN", "host": "Al", "guest": "Si", "share": 0.3, "nitrogen": 0.5}, "what": "one periodic stack of amorphous Al₀.₇Si₀.₃O₀.₆₆N₀.₆₆ and GaN(0001), with two interfaces", "formula": "Al42Ga120H18N164O42Si18", "method": "Quenched from the melt with the learned potential PET-MAD, and partly relaxed in r²SCAN with the channel's inner planes held. The barriers use this stack's line-up, HSE06 edges for the channel, and dielectric-dependent PBE0 edges for the vibrating glass. The channel is two mirrored halves, whose backs are capped with hydrogen and face each other across a gap.", "check_against_measurements": {"summary": "Barriers for holes were compared with 18 photoemission values from three groups, mostly of simple oxides on GaN. A change of insulator within one group's values was 0.63 eV off, against 1.03 eV for predicting no change, but among the metal oxides alone it was hardly better than predicting no change. Barriers for electrons failed the same check (1.6 eV off, no better than no change), and oxynitrides, the interface's own dipole and the other properties are unchecked.", "properties": {"barrier for holes": {"bar": "missed, with an error in a change of 0.63 eV, where 0.5 was allowed and predicting no change gives 1.03", "least_change_taken_as_resolved": "0.65 eV"}}, "failed": {"barrier for electrons": "an error in a change of 1.63 eV, against a bar of 0.50 and 1.60 for predicting no change"}}, "known_limit": "Against 12 measured cases on GaN and SiC, ten of this method's conduction edges were within about 0.8 eV, as often high as low. MgO's was about 3 eV too low, and that of an oxide of Al and Ti 1.5 eV too high. So a change in the barrier for electrons between insulators was no better than predicting none.", "caveats": ["By our own rule, a cell is partly crystallised if its cations' strongest Bragg peak is over half a perfect crystal's. Glassy ones have 0.15 to 0.4 of it, and some lie between.", "The hybrid's gaps of these glasses can miss those of real films by about 2 eV either way. Silica's is 9.9 eV against a measured 8.9 (Afanas'ev and Stesmans, 2000), and MgO's barriers on GaN are 2.3 eV for holes and 0.1 for electrons, against a measured 1.2 and 2.8 (Supardan and colleagues, 2019)."], "against_photoemission": "This very pair wasn't compared. In the check's Al₂O₃ on GaN, the insulator's conduction edge over the channel's valence edge is 0.13 eV above the median of 3 series of measurements (whose values span 0.8 eV), and the barrier for holes is within 0.1 eV of the median of 2 series of measurements (whose values span 0.8 eV). Nitrogen moves the valence edge, and this design may miss by another amount.", "quench_ps": 13.8, "partly_crystallised": false, "strongest_bragg_peak_of_the_cations": 0.216, "barriers_ev": {"electrons": 1.615, "holes": 0.605}, "r2scan_gap_at_one_k_point_ev": 1.382, "largest_force_left_ev_angstrom": 0.193, "structure_from_learned_potential": {"lattice_angstrom": [[9.567, 5.524, 0.0], [-9.567, 5.524, 0.0], [0.0, 0.0, 48.078]], "sites_fractional": [["Ga", 0.996, 0.4986, 0.5818], ["Ga", 0.1792, 0.8436, 0.586], ["Ga", 0.0138, 0.0081, 0.5842], ["Ga", 0.175, 0.3486, 0.5858], ["Ga", 0.3449, 0.6751, 0.5841], ["Ga", 0.3452, 0.1788, 0.5834], ["Ga", 0.5084, 0.509, 0.583], ["Ga", 0.6765, 0.8394, 0.5809], ["Ga", 0.512, 0.0091, 0.5836], ["Ga", 0.6696, 0.3396, 0.5842], ["Ga", 0.8464, 0.6731, 0.587], ["Ga", 0.8466, 0.1694, 0.5817], ["N", 0.1703, 0.67, 0.5727], ["N", 0.3428, 0.0078, 0.5704], ["N", 0.1755, 0.1792, 0.5714], ["N", 0.3415, 0.5089, 0.57], ["N", 0.5082, 0.8408, 0.5693], ["N", 0.5084, 0.3425, 0.5693], ["N", 0.68, 0.6731, 0.5708], ["N", 0.8451, 0.0018, 0.569], ["N", 0.6778, 0.1763, 0.5708], ["N", 0.8337, 0.5046, 0.5697], ["N", 0.0108, 0.8396, 0.5717], ["N", 0.007, 0.3397, 0.5688], ["Ga", 0.1674, 0.6675, 0.5304], ["Ga", 0.3341, 0.0007, 0.5299], ["Ga", 0.1677, 0.1688, 0.5303], ["Ga", 0.3338, 0.5006, 0.5298], ["Ga", 0.5005, 0.8341, 0.5292], ["Ga", 0.501, 0.3344, 0.5292], ["Ga", 0.669, 0.6669, 0.5299], ["Ga", 0.8352, 0.0, 0.5289], ["Ga", 0.668, 0.1684, 0.5298], ["Ga", 0.8324, 0.5006, 0.5295], ["Ga", 0.0009, 0.8336, 0.5306], ["Ga", 0.0014, 0.3341, 0.529], ["N", 0.0, 0.5, 0.5163], ["N", 0.1667, 0.8333, 0.5163], ["N", 0.0, 0.0, 0.5163], ["N", 0.1667, 0.3333, 0.5163], ["N", 0.3333, 0.6667, 0.5163], ["N", 0.3333, 0.1667, 0.5163], ["N", 0.5, 0.5, 0.5163], ["N", 0.6667, 0.8333, 0.5163], ["N", 0.5, 0.0, 0.5163], ["N", 0.6667, 0.3333, 0.5163], ["N", 0.8333, 0.6667, 0.5163], ["N", 0.8333, 0.1667, 0.5163], ["Ga", 0.0, 0.5, 0.4755], ["Ga", 0.1667, 0.8333, 0.4755], ["Ga", 0.0, 0.0, 0.4755], ["Ga", 0.1667, 0.3333, 0.4755], ["Ga", 0.3333, 0.6667, 0.4755], ["Ga", 0.3333, 0.1667, 0.4755], ["Ga", 0.5, 0.5, 0.4755], ["Ga", 0.6667, 0.8333, 0.4755], ["Ga", 0.5, 0.0, 0.4755], ["Ga", 0.6667, 0.3333, 0.4755], ["Ga", 0.8333, 0.6667, 0.4755], ["Ga", 0.8333, 0.1667, 0.4755], ["N", 0.1667, 0.6667, 0.4622], ["N", 0.3333, 1.0, 0.4622], ["N", 0.1667, 0.1667, 0.4622], ["N", 0.3333, 0.5, 0.4622], ["N", 0.5, 0.8333, 0.4622], ["N", 0.5, 0.3333, 0.4622], ["N", 0.6667, 0.6667, 0.4622], ["N", 0.8333, 1.0, 0.4622], ["N", 0.6667, 0.1667, 0.4622], ["N", 0.8333, 0.5, 0.4622], ["N", 0.0, 0.8333, 0.4622], ["N", 1.0, 0.3333, 0.4622], ["Ga", 0.1667, 0.6667, 0.4215], ["Ga", 0.3333, 1.0, 0.4215], ["Ga", 0.1667, 0.1667, 0.4215], ["Ga", 0.3333, 0.5, 0.4215], ["Ga", 0.5, 0.8333, 0.4215], ["Ga", 0.5, 0.3333, 0.4215], ["Ga", 0.6667, 0.6667, 0.4215], ["Ga", 0.8333, 1.0, 0.4215], ["Ga", 0.6667, 0.1667, 0.4215], ["Ga", 0.8333, 0.5, 0.4215], ["Ga", 0.0, 0.8333, 0.4215], ["Ga", 1.0, 0.3333, 0.4215], ["N", 0.0, 0.5, 0.4082], ["N", 0.1667, 0.8333, 0.4082], ["N", 0.0, 0.0, 0.4082], ["N", 0.1667, 0.3333, 0.4082], ["N", 0.3333, 0.6667, 0.4082], ["N", 0.3333, 0.1667, 0.4082], ["N", 0.5, 0.5, 0.4082], ["N", 0.6667, 0.8333, 0.4082], ["N", 0.5, 0.0, 0.4082], ["N", 0.6667, 0.3333, 0.4082], ["N", 0.8333, 0.6667, 0.4082], ["N", 0.8333, 0.1667, 0.4082], ["Ga", 0.0, 0.5, 0.3675], ["Ga", 0.1667, 0.8333, 0.3675], ["Ga", 0.0, 0.0, 0.3675], ["Ga", 0.1667, 0.3333, 0.3675], ["Ga", 0.3333, 0.6667, 0.3675], ["Ga", 0.3333, 0.1667, 0.3675], ["Ga", 0.5, 0.5, 0.3675], ["Ga", 0.6667, 0.8333, 0.3675], ["Ga", 0.5, 0.0, 0.3675], ["Ga", 0.6667, 0.3333, 0.3675], ["Ga", 0.8333, 0.6667, 0.3675], ["Ga", 0.8333, 0.1667, 0.3675], ["N", 0.1667, 0.6667, 0.3542], ["N", 0.3333, 1.0, 0.3542], ["N", 0.1667, 0.1667, 0.3542], ["N", 0.3333, 0.5, 0.3542], ["N", 0.5, 0.8333, 0.3542], ["N", 0.5, 0.3333, 0.3542], ["N", 0.6667, 0.6667, 0.3542], ["N", 0.8333, 1.0, 0.3542], ["N", 0.6667, 0.1667, 0.3542], ["N", 0.8333, 0.5, 0.3542], ["N", 0.0, 0.8333, 0.3542], ["N", 1.0, 0.3333, 0.3542], ["H", 0.3333, 1.0, 0.333], ["H", 0.1667, 0.1667, 0.333], ["H", 0.3333, 0.5, 0.333], ["H", 0.5, 0.8333, 0.333], ["H", 0.6667, 0.6667, 0.333], ["H", 0.6667, 0.1667, 0.333], ["H", 0.8333, 0.5, 0.333], ["H", 0.0, 0.8333, 0.333], ["H", 1.0, 0.3333, 0.333], ["Ga", 0.0021, 0.497, 0.0017], ["Ga", 0.164, 0.8307, 0.002], ["Ga", 0.9974, 0.9949, 0.0036], ["Ga", 0.1679, 0.3358, 0.0027], ["Ga", 0.3356, 0.6773, 0.9998], ["Ga", 0.3318, 0.1695, 0.0045], ["Ga", 0.4977, 0.5041, 0.9997], ["Ga", 0.6637, 0.835, 0.9968], ["Ga", 0.4962, 0.0033, 0.9992], ["Ga", 0.6583, 0.328, 0.9985], ["Ga", 0.8302, 0.6655, 0.9991], ["Ga", 0.8376, 0.1653, 0.9941], ["N", 0.1646, 0.666, 0.0143], ["N", 0.3306, 0.0009, 0.0146], ["N", 0.1623, 0.1662, 0.0148], ["N", 0.3328, 0.5065, 0.0139], ["N", 0.5033, 0.8411, 0.0128], ["N", 0.4996, 0.336, 0.0144], ["N", 0.6637, 0.6698, 0.0131], ["N", 0.8304, 0.0003, 0.0117], ["N", 0.6702, 0.1673, 0.0105], ["N", 0.8299, 0.4955, 0.0113], ["N", 0.9965, 0.8269, 0.015], ["N", 0.9957, 0.3258, 0.0136], ["Ga", 0.167, 0.6664, 0.0545], ["Ga", 0.3335, 0.9996, 0.0548], ["Ga", 0.1658, 0.1668, 0.0553], ["Ga", 0.3342, 0.5017, 0.0541], ["Ga", 0.5013, 0.8344, 0.0535], ["Ga", 0.5013, 0.3349, 0.0546], ["Ga", 0.6664, 0.6678, 0.0534], ["Ga", 0.8312, 0.0004, 0.0531], ["Ga", 0.6682, 0.167, 0.0525], ["Ga", 0.8325, 0.4997, 0.0532], ["Ga", 0.9991, 0.8314, 0.0549], ["Ga", 0.9982, 0.3308, 0.054], ["N", 0.0, 0.5, 0.0673], ["N", 0.1667, 0.8333, 0.0673], ["N", 0.0, 0.0, 0.0673], ["N", 0.1667, 0.3333, 0.0673], ["N", 0.3333, 0.6667, 0.0673], ["N", 0.3333, 0.1667, 0.0673], ["N", 0.5, 0.5, 0.0673], ["N", 0.6667, 0.8333, 0.0673], ["N", 0.5, 0.0, 0.0673], ["N", 0.6667, 0.3333, 0.0673], ["N", 0.8333, 0.6667, 0.0673], ["N", 0.8333, 0.1667, 0.0673], ["Ga", 0.0, 0.5, 0.108], ["Ga", 0.1667, 0.8333, 0.108], ["Ga", 0.0, 0.0, 0.108], ["Ga", 0.1667, 0.3333, 0.108], ["Ga", 0.3333, 0.6667, 0.108], ["Ga", 0.3333, 0.1667, 0.108], ["Ga", 0.5, 0.5, 0.108], ["Ga", 0.6667, 0.8333, 0.108], ["Ga", 0.5, 0.0, 0.108], ["Ga", 0.6667, 0.3333, 0.108], ["Ga", 0.8333, 0.6667, 0.108], ["Ga", 0.8333, 0.1667, 0.108], ["N", 0.1667, 0.6667, 0.1214], ["N", 0.3333, 1.0, 0.1214], ["N", 0.1667, 0.1667, 0.1214], ["N", 0.3333, 0.5, 0.1214], ["N", 0.5, 0.8333, 0.1214], ["N", 0.5, 0.3333, 0.1214], ["N", 0.6667, 0.6667, 0.1214], ["N", 0.8333, 1.0, 0.1214], ["N", 0.6667, 0.1667, 0.1214], ["N", 0.8333, 0.5, 0.1214], ["N", 0.0, 0.8333, 0.1214], ["N", 1.0, 0.3333, 0.1214], ["Ga", 0.1667, 0.6667, 0.1621], ["Ga", 0.3333, 1.0, 0.1621], ["Ga", 0.1667, 0.1667, 0.1621], ["Ga", 0.3333, 0.5, 0.1621], ["Ga", 0.5, 0.8333, 0.1621], ["Ga", 0.5, 0.3333, 0.1621], ["Ga", 0.6667, 0.6667, 0.1621], ["Ga", 0.8333, 1.0, 0.1621], ["Ga", 0.6667, 0.1667, 0.1621], ["Ga", 0.8333, 0.5, 0.1621], ["Ga", 0.0, 0.8333, 0.1621], ["Ga", 1.0, 0.3333, 0.1621], ["N", 0.0, 0.5, 0.1754], ["N", 0.1667, 0.8333, 0.1754], ["N", 0.0, 0.0, 0.1754], ["N", 0.1667, 0.3333, 0.1754], ["N", 0.3333, 0.6667, 0.1754], ["N", 0.3333, 0.1667, 0.1754], ["N", 0.5, 0.5, 0.1754], ["N", 0.6667, 0.8333, 0.1754], ["N", 0.5, 0.0, 0.1754], ["N", 0.6667, 0.3333, 0.1754], ["N", 0.8333, 0.6667, 0.1754], ["N", 0.8333, 0.1667, 0.1754], ["Ga", 0.0, 0.5, 0.2161], ["Ga", 0.1667, 0.8333, 0.2161], ["Ga", 0.0, 0.0, 0.2161], ["Ga", 0.1667, 0.3333, 0.2161], ["Ga", 0.3333, 0.6667, 0.2161], ["Ga", 0.3333, 0.1667, 0.2161], ["Ga", 0.5, 0.5, 0.2161], ["Ga", 0.6667, 0.8333, 0.2161], ["Ga", 0.5, 0.0, 0.2161], ["Ga", 0.6667, 0.3333, 0.2161], ["Ga", 0.8333, 0.6667, 0.2161], ["Ga", 0.8333, 0.1667, 0.2161], ["N", 0.1667, 0.6667, 0.2294], ["N", 0.3333, 1.0, 0.2294], ["N", 0.1667, 0.1667, 0.2294], ["N", 0.3333, 0.5, 0.2294], ["N", 0.5, 0.8333, 0.2294], ["N", 0.5, 0.3333, 0.2294], ["N", 0.6667, 0.6667, 0.2294], ["N", 0.8333, 1.0, 0.2294], ["N", 0.6667, 0.1667, 0.2294], ["N", 0.8333, 0.5, 0.2294], ["N", 0.0, 0.8333, 0.2294], ["N", 1.0, 0.3333, 0.2294], ["H", 0.3333, 1.0, 0.2506], ["H", 0.1667, 0.1667, 0.2506], ["H", 0.3333, 0.5, 0.2506], ["H", 0.5, 0.8333, 0.2506], ["H", 0.6667, 0.6667, 0.2506], ["H", 0.6667, 0.1667, 0.2506], ["H", 0.8333, 0.5, 0.2506], ["H", 0.0, 0.8333, 0.2506], ["H", 1.0, 0.3333, 0.2506], ["Si", 0.0138, 0.8641, 0.7056], ["N", 0.7759, 0.7429, 0.8664], ["N", 0.3374, 0.6988, 0.9607], ["N", 0.8636, 0.8636, 0.7117], ["N", 0.0355, 0.1478, 0.827], ["Al", 0.2271, 0.5158, 0.9487], ["Si", 0.2265, 0.5436, 0.7292], ["O", 0.8123, 0.4963, 0.7772], ["N", 0.28, 0.0899, 0.7696], ["N", 0.8199, 0.1315, 0.7179], ["N", 0.6489, 0.1264, 0.6733], ["Al", 0.1636, 0.3419, 0.6831], ["N", 0.7332, 0.9988, 0.8879], ["Al", 0.8517, 0.0027, 0.7371], ["O", 0.6625, 0.4793, 0.9117], ["O", 0.8485, 0.4872, 0.67], ["Al", 0.5784, 0.0241, 0.8968], ["N", 0.5361, 0.0139, 0.6234], ["O", 0.5796, 0.7311, 0.6719], ["Al", 0.0586, 0.1762, 0.7871], ["O", 0.0674, 0.0719, 0.8802], ["N", 0.3834, 0.0854, 0.672], ["N", 0.8224, 0.0155, 0.6656], ["Al", 0.9983, 0.4889, 0.6824], ["Al", 0.7301, 0.3616, 0.9039], ["N", 0.2271, 0.3195, 0.7771], ["Si", 0.3319, 0.2065, 0.683], ["O", 0.1991, 0.5353, 0.7621], ["O", 0.2133, 0.3579, 0.9631], ["N", 0.358, 0.5884, 0.9132], ["O", 0.2079, 0.3772, 0.7198], ["O", 0.998, 0.955, 0.9656], ["Si", 0.6949, 0.3535, 0.7632], ["Al", 0.6372, 0.9523, 0.8514], ["O", 0.4113, 0.855, 0.6743], ["Al", 0.2103, 0.2334, 0.7433], ["Si", 0.3944, 0.3595, 0.8474], ["Al", 0.3763, 0.4586, 0.8933], ["Si", 0.341, 0.3347, 0.9496], ["N", 0.9658, 0.3561, 0.8398], ["Si", 0.4821, 0.0196, 0.6889], ["Al", 0.7544, 0.8502, 0.683], ["Al", 0.7032, 0.0088, 0.6349], ["O", 0.9498, 0.6035, 0.8282], ["N", 0.8886, 0.9127, 0.9198], ["N", 0.3898, 0.6899, 0.7246], ["N", 0.2114, 0.8704, 0.6267], ["O", 0.1111, 0.6101, 0.6547], ["Al", 0.05, 0.7342, 0.6452], ["Al", 0.2586, 0.1339, 0.8971], ["N", 0.5419, 0.344, 0.773], ["Si", 0.816, 0.153, 0.6841], ["O", 0.0492, 0.4695, 0.9656], ["Si", 0.4125, 0.2031, 0.7903], ["Al", 0.166, 0.994, 0.9502], ["Al", 0.3723, 0.859, 0.6365], ["N", 0.5091, 0.5164, 0.6226], ["O", 0.9057, 0.4255, 0.619], ["N", 0.87, 0.1446, 0.6201], ["Al", 0.8805, 0.6412, 0.7993], ["Si", 0.2763, 0.4849, 0.7843], ["N", 0.3182, 0.1849, 0.8589], ["N", 0.6852, 0.9529, 0.7571], ["O", 0.2904, 0.5277, 0.6733], ["N", 0.1358, 0.9031, 0.7289], ["Al", 0.716, 0.5593, 0.8781], ["N", 0.6829, 0.846, 0.9553], ["Si", 0.9135, 0.204, 0.8246], ["Al", 0.2274, 0.5508, 0.6405], ["O", 0.4461, 0.1228, 0.8143], ["Al", 0.7985, 0.0148, 0.9303], ["Al", 0.4886, 0.7456, 0.9367], ["Al", 0.8596, 0.9165, 0.8839], ["Al", 0.3222, 0.0419, 0.7348], ["Al", 0.2265, 0.0422, 0.6383], ["O", 0.9084, 0.1995, 0.7899], ["O", 0.091, 0.417, 0.9205], ["O", 0.6717, 0.8417, 0.6205], ["Al", 0.6782, 0.1476, 0.7348], ["O", 0.6755, 0.1942, 0.7733], ["O", 0.3023, 0.1771, 0.9649], ["N", 0.6439, 0.3543, 0.6285], ["N", 0.2765, 0.5571, 0.8152], ["O", 0.4559, 0.3558, 0.6697], ["N", 0.5734, 0.7802, 0.8351], ["Al", 0.7188, 0.0708, 0.7862], ["O", 0.5952, 0.1829, 0.9103], ["O", 0.5114, 0.0082, 0.862], ["O", 0.1781, 0.8518, 0.9635], ["O", 0.4607, 0.0164, 0.9619], ["N", 0.8668, 0.1789, 0.9526], ["N", 0.8059, 0.6643, 0.96], ["N", 0.9739, 0.3089, 0.6723], ["Al", 0.3153, 0.8575, 0.9398], ["Al", 0.653, 0.4982, 0.9478], ["Al", 0.0857, 0.9419, 0.7641], ["N", 0.4787, 0.0156, 0.725], ["O", 0.2005, 0.7379, 0.9105], ["O", 0.6836, 0.612, 0.8139], ["Al", 0.4423, 0.7168, 0.8066], ["O", 0.4779, 0.887, 0.9197], ["O", 0.7109, 0.3236, 0.731], ["Al", 0.5344, 0.6823, 0.6345], ["N", 0.1483, 0.3842, 0.6232], ["Si", 0.6428, 0.6784, 0.8428], ["N", 0.0265, 0.0724, 0.7551], ["O", 0.9764, 0.805, 0.7854], ["Al", 0.5502, 0.1665, 0.6435], ["O", 0.3229, 0.1992, 0.7177], ["O", 0.0999, 0.5407, 0.712], ["N", 0.1696, 0.1799, 0.671], ["O", 0.4584, 0.583, 0.7817], ["O", 0.4187, 0.3475, 0.8145], ["N", 0.4872, 0.4808, 0.9605], ["Si", 0.9383, 0.4902, 0.8508], ["O", 0.7425, 0.0778, 0.8255], ["N", 0.5278, 0.5075, 0.8628], ["N", 0.3322, 0.3046, 0.9152], ["Al", 0.5431, 0.489, 0.7916], ["Si", 0.8357, 0.8217, 0.949], ["Al", 0.416, 0.6982, 0.688], ["N", 0.7983, 0.451, 0.871], ["Al", 0.1885, 0.5736, 0.9007], ["O", 0.0356, 0.8226, 0.6748], ["Al", 0.4918, 0.8458, 0.7491], ["O", 0.0584, 0.0173, 0.6239], ["N", 0.8814, 0.6516, 0.6253], ["N", 0.1167, 0.5805, 0.8665], ["O", 0.8532, 0.4026, 0.9288], ["N", 0.2957, 0.0299, 0.9217], ["Al", 0.9689, 0.3205, 0.6327], ["Al", 0.1627, 0.4691, 0.843], ["Si", 0.1441, 0.1802, 0.8543], ["Al", 0.3811, 0.0513, 0.8465], ["Si", 0.8132, 0.4854, 0.6371], ["Al", 0.4794, 0.1548, 0.9405], ["N", 0.3747, 0.199, 0.6227], ["O", 0.2271, 0.9078, 0.8568], ["O", 0.6089, 0.3183, 0.9594], ["N", 0.3759, 0.7001, 0.6246], ["Al", 0.9989, 0.1048, 0.646], ["N", 0.2436, 0.3657, 0.8605], ["Si", 0.4878, 0.3665, 0.6355], ["Al", 0.176, 0.7635, 0.8749], ["Si", 0.9498, 0.3499, 0.9417], ["O", 0.4397, 0.8363, 0.7839]]}, "structure_after_r2scan": {"lattice_angstrom": [[9.567, 5.524, 0.0], [-9.567, 5.524, 0.0], [0.0, 0.0, 48.078]], "sites_fractional": [["Ga", 0.9925, 0.495, 0.5819], ["Ga", 0.176, 0.841, 0.5854], ["Ga", 0.0112, 0.006, 0.5839], ["Ga", 0.1712, 0.3472, 0.586], ["Ga", 0.3417, 0.6726, 0.5841], ["Ga", 0.3422, 0.1777, 0.5827], ["Ga", 0.506, 0.5077, 0.5829], ["Ga", 0.6735, 0.8379, 0.5815], ["Ga", 0.5079, 0.0062, 0.583], ["Ga", 0.667, 0.338, 0.5839], ["Ga", 0.8442, 0.671, 0.5867], ["Ga", 0.8434, 0.1667, 0.5822], ["N", 0.1671, 0.667, 0.5725], ["N", 0.3395, 0.0063, 0.57], ["N", 0.1723, 0.1777, 0.5712], ["N", 0.3385, 0.5067, 0.57], ["N", 0.5056, 0.8384, 0.5692], ["N", 0.5066, 0.3418, 0.569], ["N", 0.6777, 0.6723, 0.5708], ["N", 0.8422, 0.9995, 0.5692], ["N", 0.6753, 0.1743, 0.5707], ["N", 0.8316, 0.5027, 0.5696], ["N", 0.0081, 0.8378, 0.5714], ["N", 0.0033, 0.3368, 0.5688], ["Ga", 0.1669, 0.667, 0.5304], ["Ga", 0.3338, 0.0006, 0.5297], ["Ga", 0.1672, 0.1689, 0.5303], ["Ga", 0.3333, 0.5003, 0.5298], ["Ga", 0.5003, 0.8338, 0.5292], ["Ga", 0.501, 0.3345, 0.5291], ["Ga", 0.6689, 0.6671, 0.5301], ["Ga", 0.8348, 0.9997, 0.5291], ["Ga", 0.6678, 0.1682, 0.5299], ["Ga", 0.8323, 0.5004, 0.5295], ["Ga", 0.0006, 0.8334, 0.5304], ["Ga", 0.0009, 0.3338, 0.5291], ["N", 0.0, 0.5, 0.5163], ["N", 0.1667, 0.8333, 0.5163], ["N", 0.0, 0.0, 0.5163], ["N", 0.1667, 0.3333, 0.5163], ["N", 0.3333, 0.6667, 0.5163], ["N", 0.3333, 0.1667, 0.5163], ["N", 0.5, 0.5, 0.5163], ["N", 0.6667, 0.8333, 0.5163], ["N", 0.5, 0.0, 0.5163], ["N", 0.6667, 0.3333, 0.5163], ["N", 0.8333, 0.6667, 0.5163], ["N", 0.8333, 0.1667, 0.5163], ["Ga", 0.0, 0.5, 0.4755], ["Ga", 0.1667, 0.8333, 0.4755], ["Ga", 0.0, 0.0, 0.4755], ["Ga", 0.1667, 0.3333, 0.4755], ["Ga", 0.3333, 0.6667, 0.4755], ["Ga", 0.3333, 0.1667, 0.4755], ["Ga", 0.5, 0.5, 0.4755], ["Ga", 0.6667, 0.8333, 0.4755], ["Ga", 0.5, 0.0, 0.4755], ["Ga", 0.6667, 0.3333, 0.4755], ["Ga", 0.8333, 0.6667, 0.4755], ["Ga", 0.8333, 0.1667, 0.4755], ["N", 0.1667, 0.6667, 0.4622], ["N", 0.3333, 1.0, 0.4622], ["N", 0.1667, 0.1667, 0.4622], ["N", 0.3333, 0.5, 0.4622], ["N", 0.5, 0.8333, 0.4622], ["N", 0.5, 0.3333, 0.4622], ["N", 0.6667, 0.6667, 0.4622], ["N", 0.8333, 1.0, 0.4622], ["N", 0.6667, 0.1667, 0.4622], ["N", 0.8333, 0.5, 0.4622], ["N", 0.0, 0.8333, 0.4622], ["N", 1.0, 0.3333, 0.4622], ["Ga", 0.1667, 0.6667, 0.4215], ["Ga", 0.3333, 1.0, 0.4215], ["Ga", 0.1667, 0.1667, 0.4215], ["Ga", 0.3333, 0.5, 0.4215], ["Ga", 0.5, 0.8333, 0.4215], ["Ga", 0.5, 0.3333, 0.4215], ["Ga", 0.6667, 0.6667, 0.4215], ["Ga", 0.8333, 1.0, 0.4215], ["Ga", 0.6667, 0.1667, 0.4215], ["Ga", 0.8333, 0.5, 0.4215], ["Ga", 0.0, 0.8333, 0.4215], ["Ga", 1.0, 0.3333, 0.4215], ["N", 0.0, 0.5, 0.4082], ["N", 0.1667, 0.8333, 0.4082], ["N", 0.0, 0.0, 0.4082], ["N", 0.1667, 0.3333, 0.4082], ["N", 0.3333, 0.6667, 0.4082], ["N", 0.3333, 0.1667, 0.4082], ["N", 0.5, 0.5, 0.4082], ["N", 0.6667, 0.8333, 0.4082], ["N", 0.5, 0.0, 0.4082], ["N", 0.6667, 0.3333, 0.4082], ["N", 0.8333, 0.6667, 0.4082], ["N", 0.8333, 0.1667, 0.4082], ["Ga", 0.0, 0.5, 0.3675], ["Ga", 0.1667, 0.8333, 0.3675], ["Ga", 0.0, 0.0, 0.3675], ["Ga", 0.1667, 0.3333, 0.3675], ["Ga", 0.3333, 0.6667, 0.3675], ["Ga", 0.3333, 0.1667, 0.3675], ["Ga", 0.5, 0.5, 0.3675], ["Ga", 0.6667, 0.8333, 0.3675], ["Ga", 0.5, 0.0, 0.3675], ["Ga", 0.6667, 0.3333, 0.3675], ["Ga", 0.8333, 0.6667, 0.3675], ["Ga", 0.8333, 0.1667, 0.3675], ["N", 0.1667, 0.6667, 0.3542], ["N", 0.3333, 1.0, 0.3542], ["N", 0.1667, 0.1667, 0.3542], ["N", 0.3333, 0.5, 0.3542], ["N", 0.5, 0.8333, 0.3542], ["N", 0.5, 0.3333, 0.3542], ["N", 0.6667, 0.6667, 0.3542], ["N", 0.8333, 1.0, 0.3542], ["N", 0.6667, 0.1667, 0.3542], ["N", 0.8333, 0.5, 0.3542], ["N", 0.0, 0.8333, 0.3542], ["N", 1.0, 0.3333, 0.3542], ["H", 0.3333, 1.0, 0.333], ["H", 0.1667, 0.1667, 0.333], ["H", 0.3333, 0.5, 0.333], ["H", 0.5, 0.8333, 0.333], ["H", 0.6667, 0.6667, 0.333], ["H", 0.6667, 0.1667, 0.333], ["H", 0.8333, 0.5, 0.333], ["H", 0.0, 0.8333, 0.333], ["H", 1.0, 0.3333, 0.333], ["Ga", 0.9991, 0.4928, 0.0017], ["Ga", 0.1603, 0.8264, 0.0019], ["Ga", 0.9936, 0.9907, 0.0038], ["Ga", 0.1645, 0.3312, 0.0028], ["Ga", 0.3315, 0.6724, 0.9994], ["Ga", 0.3289, 0.1648, 0.0044], ["Ga", 0.4938, 0.499, 0.9994], ["Ga", 0.6598, 0.8306, 0.9967], ["Ga", 0.4922, 0.9986, 0.999], ["Ga", 0.6547, 0.3236, 0.9986], ["Ga", 0.827, 0.6612, 0.999], ["Ga", 0.8342, 0.1607, 0.9945], ["N", 0.1616, 0.662, 0.0142], ["N", 0.3272, 0.9967, 0.0146], ["N", 0.1597, 0.1621, 0.0147], ["N", 0.3297, 0.5022, 0.0138], ["N", 0.4996, 0.8367, 0.0126], ["N", 0.4963, 0.3319, 0.0145], ["N", 0.6605, 0.6657, 0.0129], ["N", 0.827, 0.9959, 0.012], ["N", 0.6664, 0.1629, 0.0107], ["N", 0.8272, 0.4914, 0.0113], ["N", 0.9932, 0.8227, 0.0151], ["N", 0.9933, 0.3222, 0.0138], ["Ga", 0.1666, 0.6661, 0.0544], ["Ga", 0.3332, 0.9991, 0.0547], ["Ga", 0.1656, 0.1663, 0.0552], ["Ga", 0.334, 0.5014, 0.0541], ["Ga", 0.5008, 0.834, 0.0533], ["Ga", 0.5008, 0.3345, 0.0545], ["Ga", 0.6657, 0.6673, 0.0533], ["Ga", 0.8306, 0.9998, 0.0532], ["Ga", 0.6674, 0.1663, 0.0525], ["Ga", 0.8321, 0.4991, 0.0532], ["Ga", 0.999, 0.8309, 0.0549], ["Ga", 0.998, 0.3306, 0.0541], ["N", 0.0, 0.5, 0.0673], ["N", 0.1667, 0.8333, 0.0673], ["N", 0.0, 0.0, 0.0673], ["N", 0.1667, 0.3333, 0.0673], ["N", 0.3333, 0.6667, 0.0673], ["N", 0.3333, 0.1667, 0.0673], ["N", 0.5, 0.5, 0.0673], ["N", 0.6667, 0.8333, 0.0673], ["N", 0.5, 0.0, 0.0673], ["N", 0.6667, 0.3333, 0.0673], ["N", 0.8333, 0.6667, 0.0673], ["N", 0.8333, 0.1667, 0.0673], ["Ga", 0.0, 0.5, 0.108], ["Ga", 0.1667, 0.8333, 0.108], ["Ga", 0.0, 0.0, 0.108], ["Ga", 0.1667, 0.3333, 0.108], ["Ga", 0.3333, 0.6667, 0.108], ["Ga", 0.3333, 0.1667, 0.108], ["Ga", 0.5, 0.5, 0.108], ["Ga", 0.6667, 0.8333, 0.108], ["Ga", 0.5, 0.0, 0.108], ["Ga", 0.6667, 0.3333, 0.108], ["Ga", 0.8333, 0.6667, 0.108], ["Ga", 0.8333, 0.1667, 0.108], ["N", 0.1667, 0.6667, 0.1214], ["N", 0.3333, 1.0, 0.1214], ["N", 0.1667, 0.1667, 0.1214], ["N", 0.3333, 0.5, 0.1214], ["N", 0.5, 0.8333, 0.1214], ["N", 0.5, 0.3333, 0.1214], ["N", 0.6667, 0.6667, 0.1214], ["N", 0.8333, 1.0, 0.1214], ["N", 0.6667, 0.1667, 0.1214], ["N", 0.8333, 0.5, 0.1214], ["N", 0.0, 0.8333, 0.1214], ["N", 1.0, 0.3333, 0.1214], ["Ga", 0.1667, 0.6667, 0.1621], ["Ga", 0.3333, 1.0, 0.1621], ["Ga", 0.1667, 0.1667, 0.1621], ["Ga", 0.3333, 0.5, 0.1621], ["Ga", 0.5, 0.8333, 0.1621], ["Ga", 0.5, 0.3333, 0.1621], ["Ga", 0.6667, 0.6667, 0.1621], ["Ga", 0.8333, 1.0, 0.1621], ["Ga", 0.6667, 0.1667, 0.1621], ["Ga", 0.8333, 0.5, 0.1621], ["Ga", 0.0, 0.8333, 0.1621], ["Ga", 1.0, 0.3333, 0.1621], ["N", 0.0, 0.5, 0.1754], ["N", 0.1667, 0.8333, 0.1754], ["N", 0.0, 0.0, 0.1754], ["N", 0.1667, 0.3333, 0.1754], ["N", 0.3333, 0.6667, 0.1754], ["N", 0.3333, 0.1667, 0.1754], ["N", 0.5, 0.5, 0.1754], ["N", 0.6667, 0.8333, 0.1754], ["N", 0.5, 0.0, 0.1754], ["N", 0.6667, 0.3333, 0.1754], ["N", 0.8333, 0.6667, 0.1754], ["N", 0.8333, 0.1667, 0.1754], ["Ga", 0.0, 0.5, 0.2161], ["Ga", 0.1667, 0.8333, 0.2161], ["Ga", 0.0, 0.0, 0.2161], ["Ga", 0.1667, 0.3333, 0.2161], ["Ga", 0.3333, 0.6667, 0.2161], ["Ga", 0.3333, 0.1667, 0.2161], ["Ga", 0.5, 0.5, 0.2161], ["Ga", 0.6667, 0.8333, 0.2161], ["Ga", 0.5, 0.0, 0.2161], ["Ga", 0.6667, 0.3333, 0.2161], ["Ga", 0.8333, 0.6667, 0.2161], ["Ga", 0.8333, 0.1667, 0.2161], ["N", 0.1667, 0.6667, 0.2294], ["N", 0.3333, 1.0, 0.2294], ["N", 0.1667, 0.1667, 0.2294], ["N", 0.3333, 0.5, 0.2294], ["N", 0.5, 0.8333, 0.2294], ["N", 0.5, 0.3333, 0.2294], ["N", 0.6667, 0.6667, 0.2294], ["N", 0.8333, 1.0, 0.2294], ["N", 0.6667, 0.1667, 0.2294], ["N", 0.8333, 0.5, 0.2294], ["N", 0.0, 0.8333, 0.2294], ["N", 1.0, 0.3333, 0.2294], ["H", 0.3333, 1.0, 0.2506], ["H", 0.1667, 0.1667, 0.2506], ["H", 0.3333, 0.5, 0.2506], ["H", 0.5, 0.8333, 0.2506], ["H", 0.6667, 0.6667, 0.2506], ["H", 0.6667, 0.1667, 0.2506], ["H", 0.8333, 0.5, 0.2506], ["H", 0.0, 0.8333, 0.2506], ["H", 1.0, 0.3333, 0.2506], ["Si", 0.0136, 0.863, 0.7046], ["N", 0.7584, 0.7276, 0.868], ["N", 0.3289, 0.689, 0.9605], ["N", 0.861, 0.8551, 0.7113], ["N", 0.0248, 0.1335, 0.8258], ["Al", 0.2205, 0.5053, 0.9484], ["Si", 0.2173, 0.535, 0.7291], ["O", 0.8262, 0.4704, 0.7793], ["N", 0.284, 0.0898, 0.7688], ["N", 0.7933, 0.1015, 0.7183], ["N", 0.6445, 0.1184, 0.6711], ["Al", 0.1549, 0.338, 0.6827], ["N", 0.7251, 0.9914, 0.8901], ["Al", 0.8453, 0.9838, 0.7378], ["O", 0.6559, 0.4686, 0.912], ["O", 0.8408, 0.4828, 0.67], ["Al", 0.5691, 0.0171, 0.8984], ["N", 0.5293, 0.0109, 0.6226], ["O", 0.5734, 0.7288, 0.6726], ["Al", 0.046, 0.1663, 0.786], ["O", 0.053, 0.053, 0.8792], ["N", 0.3748, 0.0831, 0.6698], ["N", 0.8193, 0.0099, 0.6658], ["Al", 0.9907, 0.4856, 0.6827], ["Al", 0.7206, 0.3497, 0.9042], ["N", 0.215, 0.3153, 0.7763], ["Si", 0.3232, 0.204, 0.6821], ["O", 0.1869, 0.5339, 0.7621], ["O", 0.2067, 0.3473, 0.9633], ["N", 0.3477, 0.575, 0.9133], ["O", 0.1934, 0.3695, 0.7197], ["O", 0.9903, 0.9463, 0.9661], ["Si", 0.6954, 0.3355, 0.7654], ["Al", 0.6279, 0.9442, 0.8542], ["O", 0.4047, 0.8512, 0.6744], ["Al", 0.202, 0.2283, 0.7426], ["Si", 0.3811, 0.342, 0.8476], ["Al", 0.3657, 0.4439, 0.8937], ["Si", 0.3334, 0.3241, 0.9496], ["N", 0.9492, 0.3339, 0.8388], ["Si", 0.4755, 0.0201, 0.6874], ["Al", 0.7477, 0.847, 0.6841], ["Al", 0.6965, 0.0091, 0.636], ["O", 0.9532, 0.5926, 0.829], ["N", 0.8871, 0.9067, 0.9203], ["N", 0.3884, 0.6707, 0.7261], ["N", 0.208, 0.8659, 0.6258], ["O", 0.1032, 0.6058, 0.6548], ["Al", 0.0467, 0.7324, 0.6446], ["Al", 0.2455, 0.1195, 0.8971], ["N", 0.5501, 0.3415, 0.7759], ["Si", 0.8078, 0.1425, 0.6847], ["O", 0.0426, 0.4616, 0.9655], ["Si", 0.4122, 0.1964, 0.7908], ["Al", 0.1539, 0.9808, 0.9495], ["Al", 0.368, 0.8557, 0.6362], ["N", 0.5048, 0.5159, 0.6225], ["O", 0.8975, 0.418, 0.619], ["N", 0.8664, 0.14, 0.6205], ["Al", 0.9243, 0.6273, 0.7957], ["Si", 0.2645, 0.4799, 0.7835], ["N", 0.3045, 0.1664, 0.8588], ["N", 0.689, 0.8997, 0.7599], ["O", 0.2833, 0.526, 0.6737], ["N", 0.139, 0.9062, 0.7272], ["Al", 0.7053, 0.5446, 0.8779], ["N", 0.6767, 0.8381, 0.9551], ["Si", 0.894, 0.1802, 0.8229], ["Al", 0.2221, 0.5503, 0.6408], ["O", 0.4415, 0.1143, 0.8152], ["Al", 0.7928, 0.0071, 0.9302], ["Al", 0.4789, 0.7349, 0.9362], ["Al", 0.8493, 0.9032, 0.8845], ["Al", 0.3234, 0.0464, 0.7334], ["Al", 0.2259, 0.038, 0.6375], ["O", 0.8874, 0.1728, 0.7887], ["O", 0.0827, 0.4038, 0.9206], ["O", 0.6641, 0.8405, 0.6209], ["Al", 0.6616, 0.1401, 0.7332], ["O", 0.6554, 0.1608, 0.7721], ["O", 0.3006, 0.1672, 0.9646], ["N", 0.6386, 0.3532, 0.6281], ["N", 0.2644, 0.5449, 0.8152], ["O", 0.4482, 0.353, 0.6691], ["N", 0.5419, 0.7622, 0.8429], ["Al", 0.6736, 0.0141, 0.7858], ["O", 0.5831, 0.1741, 0.9115], ["O", 0.507, 0.0062, 0.8635], ["O", 0.1685, 0.8407, 0.9634], ["O", 0.451, 0.0067, 0.9619], ["N", 0.8622, 0.1699, 0.9534], ["N", 0.7991, 0.6558, 0.9599], ["N", 0.9654, 0.304, 0.6734], ["Al", 0.3039, 0.8462, 0.939], ["Al", 0.646, 0.4888, 0.9479], ["Al", 0.0927, 0.9397, 0.7628], ["N", 0.476, 0.0357, 0.7218], ["O", 0.1893, 0.7241, 0.9092], ["O", 0.6428, 0.6036, 0.8163], ["Al", 0.4213, 0.7137, 0.8142], ["O", 0.4656, 0.8748, 0.9197], ["O", 0.7163, 0.3213, 0.7327], ["Al", 0.529, 0.6809, 0.6351], ["N", 0.1427, 0.3858, 0.6231], ["Si", 0.6174, 0.6621, 0.846], ["N", 0.0255, 0.0644, 0.7544], ["O", 0.999, 0.7908, 0.783], ["Al", 0.5419, 0.1641, 0.642], ["O", 0.3165, 0.2007, 0.7167], ["O", 0.0963, 0.5429, 0.7118], ["N", 0.1611, 0.1773, 0.6706], ["O", 0.4481, 0.5816, 0.7778], ["O", 0.4021, 0.334, 0.8143], ["N", 0.4797, 0.471, 0.9602], ["Si", 0.9264, 0.4691, 0.8509], ["O", 0.7261, 0.0499, 0.8256], ["N", 0.511, 0.4873, 0.8647], ["N", 0.3197, 0.2894, 0.9154], ["Al", 0.5293, 0.4819, 0.7922], ["Si", 0.829, 0.814, 0.9492], ["Al", 0.4108, 0.6959, 0.6892], ["N", 0.7867, 0.4353, 0.8707], ["Al", 0.1791, 0.5593, 0.9004], ["O", 0.0348, 0.8243, 0.6736], ["Al", 0.5066, 0.7613, 0.7571], ["O", 0.0572, 0.0139, 0.6233], ["N", 0.8787, 0.6478, 0.6249], ["N", 0.1044, 0.558, 0.8664], ["O", 0.8456, 0.3898, 0.9285], ["N", 0.2834, 0.0149, 0.9213], ["Al", 0.9631, 0.3156, 0.6334], ["Al", 0.1464, 0.4445, 0.8426], ["Si", 0.13, 0.1625, 0.8534], ["Al", 0.3738, 0.0393, 0.8469], ["Si", 0.8083, 0.4821, 0.637], ["Al", 0.466, 0.1458, 0.9413], ["N", 0.3716, 0.1981, 0.6218], ["O", 0.2239, 0.883, 0.8533], ["O", 0.6024, 0.3104, 0.96], ["N", 0.371, 0.6973, 0.6245], ["Al", 0.9915, 0.0937, 0.6459], ["N", 0.2296, 0.3469, 0.8602], ["Si", 0.4824, 0.3654, 0.6351], ["Al", 0.1625, 0.743, 0.8733], ["Si", 0.9432, 0.3397, 0.942], ["O", 0.4744, 0.8425, 0.7889]]}, "definitions": "The barrier for holes is the channel's valence edge less the insulator's, and that for electrons is the insulator's conduction edge less the channel's. By our own rule, the glass's valence edge passes over one filled level for every 20 anions, which in oxides usually puts it 0.2 to 0.7 eV under the highest, and with nitrogen can put it further. Its conduction edge passes over up to as many empty levels that are spread over fewer than ten atoms.", "run_times": ["r²SCAN and HSE06 on the channel's crystal (4 atoms): 11 s on 16 vCPUs (Intel Xeon).", "melt, quench and vibrations of the glass with PET-MAD, 6 runs (130 atoms): 1,244 to 4,023 s each on 4 vCPUs (AMD EPYC, Intel Xeon).", "r²SCAN relaxation of the glass in the DFT code, 6 runs (130 atoms): 96 to 415 s each on 16 vCPUs (AMD EPYC, Intel Xeon).", "levels of the glass in the DFT code, once with HSE06 and twice with dielectric-dependent PBE0, 6 runs (130 atoms): 107 to 414 s each on 16 vCPUs (AMD EPYC, Intel Xeon).", "melt and quench of the insulator on the channel with PET-MAD, 10 runs (314 atoms): 701 to 1,709 s each on 16 vCPUs (AMD EPYC, Intel Xeon).", "r²SCAN relaxation of the stack in the DFT code, 10 runs (404 atoms): 307 to 1,190 s each on 16 vCPUs (AMD EPYC, Intel Xeon)."]}